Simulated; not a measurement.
{"formula": "Mg6AuGa5", "space_group": "Cmmm", "property": "Mössbauer parameters", "of": {"nucleus": "197Au"}, "method": {"name": "r²SCAN", "program": "dft", "known_error": "Those of linear gold(I) were 11 to 38% too small, and those of square-planar gold(III) up to 1.9 mm/s off, most of all where the measured one is near zero."}, "notes": ["Spin–orbit coupling is left out, which can move the gradients at and beside Au. In our tests it moved some heavy elements' by next to nothing, and Bi's in Bi₂Se₃ by over half.", "The line was fitted to shifts from −1.47 to +2.45 mm/s, so one outside that range may be further off."], "caution": "Some of these results are doubtful; see the notes after them.", "structure": {"cell": {"a": 4.642, "b": 13.918, "c": 6.82}, "sites": [["Mg", "4k", 0, 0, 0.2418], ["Mg", "8n", 0, 0.3365, 0.2484], ["Au", "2b", 0.5, 0, 0], ["Ga", "2c", 0.5, 0, 0.5], ["Ga", "4i", 0, 0.1703, 0], ["Ga", "4j", 0, 0.1679, 0.5]], "relaxed_in": "r²SCAN", "starting_structure": "a calculated one from the Alexandria database"}, "values": {"sites": {"Au": {"isomer_shift_mm_per_s": null, "quadrupole_splitting_mm_per_s": 0.2}}}, "ground_state": {"method": "r²SCAN", "program": "dft", "energy_above_hull_meV_per_atom": 49, "magnetic_order": "none"}, "notes_on_the_results": {"notes": ["The parameters are for atoms at rest. Velocities are for the γ ray of 77.3 keV. The splitting has the sign of eQVzz, for the ground level's tabulated quadrupole moment Q of +547 mb (Stone, IAEA, INDC(NDS)-0833, 2021).", "At Au the isomer shift comes out as +4.87 mm/s.", "At Au, a coarser mesh of k-points changes the quadrupole splitting by 0.10 mm/s.", "So its gradient, in 10²¹ V/m², isn't given as a value: Vzz = +1.79 along c and η = 0.45.", "By Löwdin's projections in the DFT code, Au's d orbitals hold 9.76 electrons, and dxy + dx²−y² − (dxz + dyz)/2 − dz² is 0.00, with z along the axis of Vzz. These counts move charge from anions to cations, so they compare only between sites with like neighbours, and to about 0.03 electron. A positive imbalance makes Vzz more positive, but uneven p orbitals, which aren't counted, often outweigh it.", "The isomer shift is against a source in Pt, from the density at the nucleus by a straight line that is fitted to the measured shifts of 12 sites. It misses those by nearly a fifth of their range, so the shift isn't given as a value."]}, "run_times": {"this_property": ["r²SCAN single point with electric field gradients (12 atoms, 900 k-points): 3.0 min on 4 vCPUs (Intel Xeon).", "r²SCAN single point with electric field gradients on a coarser k-mesh as a check (12 atoms, 432 k-points): 49 s on 4 vCPUs (Intel Xeon).", "r²SCAN single point (12 atoms, 432 k-points): 14 s on 16 vCPUs (AMD EPYC).", "Together these used 19 vCPU-minutes."]}}